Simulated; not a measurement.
{"formula": "BaMg3Au", "space_group": "Pm-3m", "property": "relaxed structure and formation energy", "method": {"name": "r²SCAN", "program": "our DFT code", "known_error": "On alloys and other crystals with few anions or none in our tests, it missed measured formation enthalpies by 0.05 eV per atom and volumes by 1.5% on average. Its competing phases and elements may have used any of our builds. Put on one zero, their energies agreed within 0.13 meV per atom in nine of ten, but about one magnetic run in fifty ended in another state."}, "notes": ["A learned potential took the relaxation's first steps, and DFT finished it. No distortion of lower symmetry was looked for, except any that an order of spins or orbitals brings, so the crystal may be unstable against one.", "The values with spin–orbit coupling rest on a further run, with no atom moved and the spins started along c. All the others leave it out. In our tests on six compounds, our DFT code and VASP differed by 0.01 eV per atom on average in the coupling's effect on the formation energy.", "The hull is built from a list of measured and predicted phases of these elements, in the same method. Most of those were relaxed by a learned potential and then loosely by DFT, which in a few left the potential's cell as it was.", "In our tests the cohesive energies of 22 transition metals missed by 0.4 eV per atom on average, and a compound carries its elements' errors in proportion.", "The states at the Fermi level are averaged over about 0.1 eV.", "The formation energy is relative to bcc Ba, hcp Mg and fcc Au.", "Our list of phases has no other structure of this formula, so none was compared.", "r²SCAN can give a metal moments that are too large, or that the real one lacks, and can choose the wrong order."], "values": {"formation_energy_eV_per_atom": -0.334, "energy_above_hull_meV_per_atom": 61, "cohesive_energy_eV_per_atom": 2.45, "band_gap_eV": 0.0, "states_at_fermi_level_per_eV_per_atom": 0.27, "unenhanced_sommerfeld_coefficient_mJ_per_K2_per_mol_of_atoms": 0.64, "density_g_per_cm3": 4.72, "volume_Å3_per_atom": 28.66, "magnetic_order": "ferromagnetic", "kind_of_order_is_decided_in_this_method": true, "net_moment_μB_per_formula_unit": 0.89, "formation_energy_with_spin_orbit_eV_per_atom": -0.348, "band_gap_with_spin_orbit_eV": 0.0, "states_at_fermi_level_with_spin_orbit_per_eV_per_atom": 0.26, "dimensions_of_bonding": 3, "is_polar": false, "nearest_neighbours_Å": {"Mg–Au": 2.62, "Ba–Mg": 3.7}, "neighbours": {"Ba": "12 Mg at 3.70 Å [cuboctahedron]", "Mg": "2 Au at 2.62 Å (180° apart), 4 Ba at 3.70 Å and 8 Mg at 3.70 Å", "Au": "6 Mg at 2.62 Å [octahedron]"}, "lowest_mixture_of_other_formulas": [{"formula": "BaMg2Au", "space_group": "Cmcm", "share_of_atoms": 0.383, "formation_energy_eV_per_atom": -0.483, "structure_is_from": "OQMD"}, {"formula": "BaMg4Au2", "space_group": "P4_2/mnm", "share_of_atoms": 0.365, "formation_energy_eV_per_atom": -0.519, "structure_is_from": "Alexandria"}, {"formula": "Ba6Mg23", "space_group": "Fm-3m", "share_of_atoms": 0.252, "formation_energy_eV_per_atom": -0.084, "structure_is_from": "the Materials Project"}], "energy_above_that_mixture_meV_per_atom": 61}, "structure": {"cell": {"a": 5.233}, "sites": [["Ba", "1a", 0, 0, 0], ["Mg", "3c", 0, 0.5, 0.5], ["Au", "1b", 0.5, 0.5, 0.5]], "relaxed_in": "r²SCAN", "before_relaxation": {"source": "a calculated one from the Alexandria database", "space_group": "Pm-3m", "cell": {"a": 5.267}, "sites": [["Ba", "1a", 0, 0, 0], ["Mg", "3c", 0, 0.5, 0.5], ["Au", "1b", 0.5, 0.5, 0.5]]}}, "notes_on_the_results": {"notes": ["Its electrons could fill whole bands, but these overlap the next by at least 1.29 eV."]}, "run_times": {"relaxation_and_ground_state": ["The learned potential PET-MAD, first guess at the structure, which DFT may not use (5 atoms): 20 s on 4 vCPUs (Intel Xeon).", "Our DFT code, r²SCAN single point, 8 runs: from 7 s (5 atoms, 256 k-points, light settings) to 84 s (10 atoms, 128 k-points, spin-polarised, light settings) on 4 vCPUs (Intel Xeon), summing to 3.0 min.", "Our DFT code, r²SCAN relaxation (5 atoms, 256 k-points, spin-polarised, 4 steps): 16 s on 4 vCPUs (Intel Xeon).", "Our DFT code, r²SCAN single point with band energies (5 atoms, 686 k-points, bands at 78 k-points, spin-polarised): 27 s on 4 vCPUs (Intel Xeon).", "Our DFT code, r²SCAN single point with density of states (5 atoms, 128 k-points, 1,024-point k-mesh for the density of states, spin-polarised): 15 s on 4 vCPUs (Intel Xeon).", "Our DFT code, r²SCAN+SOC single point with density of states (5 atoms, 128 k-points, 1,024-point k-mesh for the density of states): 31 s on 16 vCPUs (Intel Xeon).", "Together these used 26 vCPU-minutes."]}}